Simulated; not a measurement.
{"material": "amorphous Hf₇₆Al₁₉Nb₅ oxide", "nominal_atomic_percent": {"Al": 6.48, "Hf": 25.94, "Nb": 1.71, "O": 65.87}, "how_its_cells_were_made": "The learned potential PET-MAD-S 1.6 cooled 6 melts of about 99 atoms (starting temperature 4200 to 4500 K) at 91 to 99 K/ps, with its pressure corrected to DFT's, to 45% of their starting temperature, and then to 300 K in a few ps. VASP, in r²SCAN+rVV10 without spin, then relaxed each glass's atoms and volume at 0 K. Springs kept the hot anions from pairing. So fast a quench leaves more disorder than a real glass has, and the composition may really crystallise or unmix.", "cells": 6, "density": {"method": "The volume that VASP's r²SCAN+rVV10 gave after the learned potential's quench.", "known_error": "It was 4% from the measured density (root mean square) in 45 oxide glasses and dense films.", "g_per_cm3": 8.27}, "thermal_conductivity": {"method": "Calculated by the harmonic theory of Allen and Feldman, in r²SCAN+rVV10 without spin, by our plane-wave PAW DFT code. That relaxed each cell's atoms again at its volume, to 0.003 eV/Å, and found its force constants by perturbation theory, at 500 eV and Γ. They were interpolated to 4×4×4 wavevectors, with the long-ranged forces of the Born charges. A mode's diffusivity sums its couplings to the others by the heat flux, and we gave that sum's delta function a Gaussian's standard deviation of 1.2 to 1.3 meV, which is four spacings of the lower half of the modes. The modes have Bose–Einstein statistics, and the structure is frozen at every temperature. Anharmonicity, the long free paths of sound waves, any electrons' heat and a film's interfaces are left out.", "known_error": "It usually reads low, and it failed its check on films. For about 55 bulk oxide glasses at room temperature, it gave a median 0.8 of the measured value, and 0.65 to 1.1 for eight in ten. About a quarter of those were measured as diffusivities, which we multiplied by our own heat capacities. For 19 oxide and nitride films the median was 0.8 too, but that range was 0.5 to 1.6, and it predicted the changes between one laboratory's films no better than assuming none. In–Zn and In–Ga–Zn oxides read 0.45 to 0.75, and no oxide of Hf or Zr could be checked. Other temperatures are nearly unchecked, and the cold values can be much lower still, as Si₃N₄'s was at 100 K.", "numerical_tests": "In tests on three to fourteen oxide cells each, other k-points, a higher cutoff or HSE06 moved the value at 300 K by under 2%. Twice the atoms moved Al₂O₃'s by 2%, and SiO₂'s by −1 ± 8%. VASP's force constants, with our own sum, agreed within 3% in two cells.", "cautions": ["Some of these results are doubtful; see the notes after them."], "at_300_k_w_per_m_k": 0.84, "its_standard_error_over_the_cells": 0.02, "by_cell_at_300_k_w_per_m_k": {"1": 0.839, "2": 0.788, "3": 0.887, "4": 0.901, "5": 0.828, "6": 0.799}, "thermal_diffusivity_at_300_k_mm2_per_s": 0.333, "by_temperature_w_per_m_k": {"100 K": 0.396, "150 K": 0.554, "200 K": 0.679, "250 K": 0.772, "300 K": 0.84, "400 K": 0.927, "500 K": 0.977, "600 K": 1.01}, "notes_on_the_results": {"cautions": ["In cells 1 and 2, some interpolated modes away from Γ are imaginary, and are left out."]}}, "minimum_thermal_conductivity": {"method": "Cahill and Pohl's formula, for comparison, with the speeds of sound from Voigt's averages of VASP's r²SCAN+rVV10 elastic constants. For those a learned potential proposed how the ions follow a strain.", "known_error": "For about 75 oxides and nitrides, the value at 300 K was a median 1.0 times the measured one, and 0.7 to 1.6 for eight in ten. Such cells' Young's moduli average about a fifth under the measured ones, so the speeds are probably a tenth low.", "longitudinal_and_transverse_speeds_km_per_s": [5.03, 2.55], "at_300_k_w_per_m_k": 0.95, "at_high_temperature_w_per_m_k": 1.1}, "thermodynamics": {"method": "Our harmonic sums over the same r²SCAN+rVV10 modes of our DFT code, at constant volume.", "known_error": "They weren't checked against measurements. They leave out anharmonicity, expansion, the glass transition and the configurational entropy.", "heat_capacity_j_per_g_k": {"100 K": 0.123, "150 K": 0.186, "200 K": 0.237, "250 K": 0.276, "300 K": 0.305, "400 K": 0.343, "500 K": 0.365, "600 K": 0.378}, "vibrational_entropy_at_300_k_j_per_k_and_mole_of_atoms": 19.1, "zero_point_energy_mev_per_atom": 71.5}, "vibrations": {"method": "Our sums over the same harmonic r²SCAN+rVV10 modes and Allen–Feldman diffusivities of our DFT code, with the cells pooled. A participation ratio is 1 where all atoms share a mode's energy equally.", "known_error": "They weren't checked against measurements. In four cells of various glasses, VASP's wavenumbers agreed within about 5 cm⁻¹ (root mean square). So small a cell describes the lowest band poorly, and overstates a localised mode's participation ratio.", "columns": ["per cent of the modes", "their mean diffusivity in mm²/s", "per cent of the conductivity at 300 K", "their mean participation ratio at Γ", "per cent of the infrared intensity at Γ, by the Born charges of every cell"], "by_wavenumber_per_cm": {"0 to 100": [8.7, 0.558, 19.6, 0.22, 0.7], "100 to 200": [18.1, 0.357, 25.2, 0.28, 4.2], "200 to 300": [14.5, 0.269, 14.1, 0.35, 15.3], "300 to 400": [13.6, 0.291, 12.8, 0.36, 22.8], "400 to 500": [14.0, 0.306, 12.0, 0.35, 22.2], "500 to 600": [11.9, 0.29, 8.2, 0.32, 16.0], "600 to 700": [8.5, 0.293, 4.8, 0.27, 9.2], "700 to 800": [6.8, 0.257, 2.7, 0.22, 4.9], "800 to 900": [3.4, 0.154, 0.6, 0.1, 3.6], "900 to 1000": [0.5, 0.046, 0.0, 0.03, 0.9], "1000 to 1100": [0.1, 0.016, 0.0, 0.02, 0.1]}}, "dielectric_response": {"method": "Perturbation theory in r²SCAN+rVV10 by our DFT code, on a shifted 2×2×2 mesh, with the ions' part from the harmonic modes at Γ. One soft mode can dominate that part in a cell, so these are medians over every cell.", "known_error": "These weren't themselves checked against measurements. In 356 oxide cells both constants were a median 2% above those of a method in VASP, whose static constant erred by about 25% against measured oxides. That one was 1.6 to 1.8 times too high for five of nine films with much La or Zr, and only 0.4 to 0.6 of the four highest measured constants, those of Nb₂O₅, SrTa₂O₆, LaLuO₃ and a bismuth borate.", "electronic_dielectric_constant": 4.19, "static_dielectric_constant": 18.0, "mean_born_charges_e": {"Al": 3.03, "Hf": 4.97, "Nb": 5.53, "O": -2.4}}, "run_times": ["r²SCAN+rVV10 relaxation, perturbation theory with a field and Allen–Feldman sums in our DFT code, 6 runs (97 to 100 atoms): 664 to 916 s each on 16 vCPUs (AMD EPYC)."]}